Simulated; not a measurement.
{"formula": "In8IrO8", "space_group": "Fm-3m", "property": "phonon-limited electrical resistivity", "method": {"name": "An attempt at harmonic phonons and their coupling to each spin's electrons by linear response in PBEsol, without spin–orbit coupling", "program": "dft", "known_error": "It leaves out magnons and disorder of the spins, and in our tests it gave 0.24 to 0.79 times the measured resistivities of seven magnets that are ordered at 300 K, and Fe's current a polarisation of 21%, against 77% measured in a film (arXiv:2412.20531)."}, "notes": ["It's in PBEsol since we don't run r²SCAN's linear response on magnets.", "The remaining notes are on the crystal's structure and ground state.", "Without a U, r²SCAN can turn an insulating oxide or halide with moments into a metal.", "r²SCAN can give a metal moments that are too large, or that the real one lacks, and can choose the wrong order."], "values": {"resistivity_300K_microohm_cm": null}, "structure": {"cell": {"a": 10.26}, "sites": [["In", "8c", 0.25, 0.25, 0.25], ["In", "24e", 0.2557, 0, 0], ["Ir", "4a", 0, 0, 0], ["O", "32f", 0.3662, 0.3662, 0.3662]], "relaxed_in": "r²SCAN", "starting_structure": "a guess, made by putting other elements into another crystal's structure, and relaxing or resizing it with learned potentials"}, "ground_state": {"method": "r²SCAN", "program": "dft", "energy_above_hull_meV_per_atom": 47, "magnetic_order": "ferromagnetic", "kind_of_order_is_decided_in_this_method": false}, "notes_on_the_results": {"notes": ["No value is given. Its moments change by 100% with the smearing and k-points of the linear response, so they are too fragile for it. For the linear response, the crystal was first relaxed again in PBEsol, where its volume is 0.4% smaller. The moments within its atoms' spheres are 11% below the ground state's, and its net moment is 0.98 μB per formula unit, against the ground state's 1.00.", "The remaining notes are on the crystal's structure and ground state.", "The ground state's Fermi level lies less than 0.1 eV below a gap of about 1.0 eV, with 1 hole between them for every 17 atoms."]}, "run_times": {"this_property": ["PBEsol single point, 2 runs (17 atoms, spin-polarised): 10 s (4×4×4 k-mesh) and 14 s (7×7×7 k-mesh) on 4 vCPUs (AMD EPYC).", "PBEsol relaxation (17 atoms, 5×5×5 k-mesh, spin-polarised, 5 steps): 8 s on 16 vCPUs (AMD EPYC).", "PBEsol DFPT electron–phonon coupling with its ground state and Boltzmann resistivity, stopped early after an imaginary phonon (17 atoms, 4×4×4 k-mesh, 2×2×2 q-mesh, spin-polarised): 20 min on 60 vCPUs (Intel Xeon).", "Together these used 20 vCPU-hours."]}}